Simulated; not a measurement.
{"formula": "Ag2CuMnO4", "space_group": "P2/m", "property": "effective masses", "method": {"name": "r²SCAN+U without spin–orbit coupling or phonons, as the bare bands' conductivity masses, averaged over each edge's carriers at 300 K", "program": "The DFT code and BoltzTraP2 26.3.1", "known_error": "We have no test on magnets, whose masses depend strongly on the functional and the U."}, "notes": ["A carrier's mass is the harmonic mean over directions.", "The distance to the next band is the least at one k-point, among the states within 0.1 eV of the edge.", "The moments are held in their order, which a real crystal may have lost at 300 K. Another order, even of nearly the same energy, can halve or double a heavy mass.", "Values are capped at 50 mₑ. A heavier mass is only rough, and the interpolation's noise can make it far too light.", "These masses can depend strongly on the U, and with the same U two codes differed by a quarter in one of our tests. Real carriers in such a crystal may hop as small polarons, which are left out.", "The remaining notes are on the crystal's structure and ground state.", "r²SCAN binds monovalent Cu in oxides too weakly against divalent Cu and the metal, by about 0.1 eV for each Cu atom in our test against measurement. So it makes Cu₂O unstable against CuO and Cu, though the real one is stable.", "r²SCAN+U can choose the wrong magnetic order, or give one to a crystal that really has none."], "caution": "Some of these results are doubtful; see the notes after them.", "structure": {"cell": {"a": 5.434, "b": 2.9, "c": 6.46, "beta": 109.58}, "sites": [["Ag", "1a", 0, 0, 0], ["Ag", "1e", 0.5, 0.5, 0], ["Cu", "1f", 0, 0.5, 0.5], ["Mn", "1g", 0.5, 0, 0.5], ["O", "2m", 0.1261, 0, 0.353], ["O", "2n", 0.4552, 0.5, 0.6742]], "relaxed_in": "r²SCAN+U (U = 1.7 eV on Mn)", "starting_structure": "a calculated one from the Materials Project"}, "values": {"electron_mass_mₑ": 0.59, "electron_masses_by_direction_mₑ": {"at 6° from [10−1]": 0.44, "at 16° from [101]": 0.65, "along b": 0.81}, "electron_density_of_states_mass_mₑ": 0.59, "effective_density_of_conduction_states_at_300_K_per_cm3": 1.1e+19, "distance_to_the_next_conduction_band_of_its_spin_eV": 1.05, "hole_mass_mₑ": 2.6, "hole_masses_by_direction_mₑ": {"along a": 1.4, "along b": 2.4, "normal to the ab plane": "over 50"}, "hole_density_of_states_mass_mₑ": 4.0, "effective_density_of_valence_states_at_300_K_per_cm3": 2e+20, "distance_to_the_next_valence_band_of_its_spin_eV": 0.32}, "ground_state": {"method": "r²SCAN+U", "program": "dft", "energy_above_hull_meV_per_atom": 5, "magnetic_order": "antiferromagnetic", "kind_of_order_is_decided_in_this_method": false}, "notes_on_the_results": {"notes": ["Holes: 1.38 mₑ along a, 2.42 along b and 81 normal to the ab plane, with a harmonic mean of 2.62. Their density-of-states mass, with all bands and valleys, is 4.00 mₑ. At the edge's own wavevector, the next band of its spin lies 0.64 eV lower. Among the states within 0.1 eV of the edge, that vertical distance falls to about 0.32 eV.", "The gap of these bands, 0.37 eV, is well under HSE06's, 1.71, but HSE06 can overstate the gaps of such compounds, so either may be the nearer.", "The real crystal may be a metal, without these band edges.", "The magnetic cell is twice as large as the crystal's primitive cell. That folds the bands, so the next band can be the same one, brought from another wavevector.", "The remaining notes are on the crystal's structure and ground state.", "The crystal lies 5 meV per atom above another structure of this formula, one from our own calculations in space group C2/m.", "The magnetic order is undecided, since the lowest states are too close to rank with confidence.", "The gap depends on the order: in r²SCAN+U and on the same k-points, another state, with a net moment of 2.0 μB per formula unit, has no gap.", "The crystal has moments on Cu, which has no U, and in our tests on such compounds the gap in r²SCAN+U was typically a third of HSE06's."]}, "run_times": {"this_property": ["r²SCAN+U single point with band energies, 6 runs (16 atoms, 192 k-points, spin-polarised): from 16 s (bands at 1 k-point) to 63 s (bands at 262 k-points) on 16 vCPUs (AMD EPYC), summing to 3.9 min.", "BoltzTraP2, band interpolation and Boltzmann transport (16 atoms, 8 bands, 597 irreducible k-points): 8 s on 4 vCPUs (Intel Xeon).", "Together these used 63 vCPU-minutes."]}}